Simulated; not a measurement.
{"formula": "ZnSO4·7H2O", "space_group": "P2_12_12_1", "property": "the elastic constants, and the bulk, shear and Young's moduli", "method": {"name": "small strains, starting from the crystal as relaxed in LDA", "program": "our DFT code", "run_in": "LDA", "as_run": ["Our DFT code strained the relaxed crystal, in LDA."], "in_general": "The cell is strained slightly along each independent direction, its atoms are relaxed, and the elastic constants are read from the stresses, in the ground state's own method and magnetic order. The moduli are Hill's means for a dense polycrystal at 0 K. They say how a perfect crystal gives at first, and nothing of when it yields or breaks. Our DFT code, VASP or ABINIT gives the forces and stresses, and our own scripts fit the constants to them. Outside our DFT code they also relax the atoms, and they correct VASP's stress for its cutoff.", "caveats": ["The moduli of chains, molecules or separate atoms can depend strongly on how dispersion forces are treated. In our tests on seven such crystals, rVV10 multiplied r²SCAN's bulk modulus by 1.0 to 2.1, most in a noble gas and least in those with hydrogen bonds."]}, "notes": ["Our DFT code strained the relaxed crystal, in LDA.", "The moduli of chains, molecules or separate atoms can depend strongly on how dispersion forces are treated. In our tests on seven such crystals, rVV10 multiplied r²SCAN's bulk modulus by 1.0 to 2.1, most in a noble gas and least in those with hydrogen bonds."], "structure": {"cell": {"a": 6.503, "b": 11.591, "c": 11.628}, "sites": [["Zn", "4a", 0.036, 0.0867, 0.3975], ["H", "4a", -0.0257, 0.5117, 0.363], ["H", "4a", 0.0142, 0.8993, 0.5304], ["H", "4a", 0.0293, 0.6367, 0.883], ["H", "4a", 0.0446, 0.5626, 0.4853], ["H", "4a", 0.0981, 0.2711, 0.2754], ["H", "4a", 0.1464, 0.7702, 0.1963], ["H", "4a", 0.0903, 0.9018, -0.0027], ["H", "4a", 0.2444, 0.581, 0.938], ["H", "4a", 0.1686, 0.7707, 0.9615], ["H", "4a", 0.2053, 0.8827, 0.4469], ["H", "4a", 0.1816, 0.4199, 0.7289], ["H", "4a", 0.1972, 0.9168, 0.7199], ["H", "4a", 0.2483, 0.5469, 0.6822], ["H", "4a", 0.2561, 0.9519, 0.2465], ["S", "4a", -0.0034, 0.2201, 0.8272], ["O", "4a", -0.0083, 0.2471, 0.3325], ["O", "4a", 0.0153, 0.3479, 0.8271], ["O", "4a", 0.0574, 0.4938, 0.4345], ["O", "4a", 0.0671, 0.1729, 0.9376], ["O", "4a", 0.0686, 0.9218, 0.454], ["O", "4a", 0.1184, 0.6321, 0.9525], ["O", "4a", 0.1272, 0.1727, 0.732], ["O", "4a", 0.2182, 0.6865, 0.6935], ["O", "4a", 0.1875, 0.0294, 0.2404], ["O", "4a", 0.1914, 0.8557, 0.9505], ["O", "4a", 0.2419, 0.5381, 0.1683]], "relaxed_in": "LDA", "starting_structure": "a measured one from the Crystallography Open Database"}, "values": {"bulk_modulus_in_GPa": 36, "shear_modulus_in_GPa": 14, "Young's_modulus_in_GPa": 38}, "notes_on_the_results": {"notes": ["Elastic constants in GPa (atoms relaxed under strains of about 1%, x along a and y in the plane of a and b): C₁₁ = 50.7, C₁₂ = 28.0, C₁₃ = 28.7, C₂₂ = 54.5, C₂₃ = 27.4, C₃₃ = 47.5, C₄₄ = 14.9, C₅₅ = 13.6, C₆₆ = 22.5.", "A polycrystal, by Hill's mean: bulk modulus 35.6 GPa, shear modulus 14.3 GPa, Young's modulus 37.8 GPa, Poisson's ratio 0.32."]}, "run_times": {"this_calculation": ["Our DFT code, LDA relaxation in a fixed cell for the elastic constants, 7 runs (108 atoms, 24 k-points): from 34 s (1 step) to 5.9 min (7 steps) on 16 vCPUs, summing to 12 min."]}}